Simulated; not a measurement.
{"formula": "BaSrCu3CmO7", "space_group": "Pmm2", "property": "magnetic ground state among collinear orders", "method": {"name": "r²SCAN", "program": "dft", "known_error": "On compounds of Ce, Yb and the actinides in our tests, it told rightly whether a magnet has a net moment or is an antiferromagnet in 29 of 41, and gave moments to 30 of 43 that have no magnetic order."}, "notes": ["The moments are spins alone, and a site's is that within a sphere whose radius is about 0.4 of its atom's shortest bond.", "A label such as Cu2 counts that element's sites, in the structure's order.", "The values with spin–orbit coupling rest on a further run, with no atom moved and the spins started along c. All the others leave it out.", "Nearly all the compounds of Cm from which the hull is built are copies of like elements' compounds, so a missing competing phase is likelier than usual.", "r²SCAN binds monovalent Cu in oxides too weakly against divalent Cu and the metal, by about 0.1 eV for each Cu atom in our test against measurement. So it makes Cu₂O unstable against CuO and Cu, though the real one is stable.", "The fillings of the 5f orbitals in these states weren't compared, so some of the difference between them may not be a coupling of the spins.", "Without a U, r²SCAN can turn an insulating oxide or halide with moments into a metal.", "r²SCAN can give a metal moments that are too large, or that the real one lacks, and can choose the wrong order."], "caution": "Some of these results are doubtful; see the notes after them.", "structure": {"cell": {"a": 3.793, "b": 3.889, "c": 11.573}, "sites": [["Ba", "1a", 0, 0, 0], ["Sr", "1a", 0, 0, 0.3576], ["Cu", "1d", 0.5, 0.5, 0.1817], ["Cu", "1d", 0.5, 0.5, 0.5212], ["Cu", "1d", 0.5, 0.5, 0.8264], ["Cm", "1a", 0, 0, 0.6737], ["O", "1b", 0, 0.5, 0.545], ["O", "1b", 0, 0.5, 0.8013], ["O", "1c", 0.5, 0, 0.1884], ["O", "1c", 0.5, 0, 0.5423], ["O", "1c", 0.5, 0, 0.8029], ["O", "1d", 0.5, 0.5, 0.0217], ["O", "1d", 0.5, 0.5, 0.3403]], "relaxed_in": "r²SCAN", "starting_structure": "a guess, made by putting other elements into another crystal's structure, with its cell estimated from like compounds, by learned potentials and a fit to DFT's volumes"}, "values": {"magnetic_order": "antiferromagnetic", "kind_of_order_is_decided_in_this_method": true, "net_moment_μB_per_formula_unit": 0.0, "site_moments_μB": {"Cu2": [0.47, -0.47], "Cu3": [0.47, -0.47], "Cm": [6.35, -6.35]}, "with_spin_orbit": {"sizes_of_spin_moments_μB": {"Cu": {"from": 0.03, "to": 0.49}, "Cm": 6.12}}, "without_it_on_the_same_k_points": {"sizes_of_spin_moments_μB": {"Cu": {"from": 0.03, "to": 0.47}, "Cm": 6.36}}, "list_of_orders": [{"order": "the ground state's order (spins opposed in half of the Cm–Cu2 pairs at 3.24 Å, all of the Cu2–Cu2 pairs at 3.78 Å, all of the Cu3–Cu3 pairs at 3.78 Å, all of the Cm–Cm pairs at 3.78 Å, all of the Cu2–Cu2 pairs at 3.89 Å and all of the Cm–Cm pairs at 3.89 Å)", "energy_meV_per_magnetic_atom": -62}, {"order": "another order (0.1 μB on Cu)", "energy_meV_per_magnetic_atom": -1.7}, {"order": "parallel spins (0.2 μB on only half of the Cu)", "energy_meV_per_magnetic_atom": 0}]}, "ground_state": {"method": "r²SCAN", "program": "dft", "energy_above_hull_meV_per_atom": 21}, "notes_on_the_results": {"notes": ["By their coarse meshes of k-points, the list's energies can be several meV off.", "One compound that might be among its lowest competing phases, Ba₈Sr₂Cu₁₅Cm₅O₃₅ (structure by analogy, space group Pmm2, with 65 atoms in its primitive cell), went uncalculated, so the energy above the hull may be too low.", "Spins are opposed in all of the Cm–Cm pairs at 3.79 Å and in all at 3.89 Å. The spins form alternating (110) layers, 2.7 Å apart. The pairs that O bridges at over 140° are Cu–O–Cu at 3.79 Å (163 to 164°) and 3.89 Å (164 to 166°), all opposed.", "This is the lowest state found from 13 collinear starts. The list's distances and energies, per Cm, are from rougher runs with fewer k-points, on the structure relaxed from parallel spins. With the two compared states relaxed and with the full k-points, this state lies 62 meV per Cm below parallel spins. The list leaves out further states, from +3.4 up."]}}